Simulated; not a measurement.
{"defect": "a vacancy of S", "passivant": "H", "place": "1.5 Å into the monolayer MoS₂ from interface 1, monolayer MoS₂ under amorphous Al₂O₃", "stack": "amorphous Al₂O₃ on monolayer MoS₂", "series": ["the passivants of one S vacancy (at S24, a vacancy of S) in a stack of amorphous Al₂O₃ on monolayer MoS₂, by the passivant"], "model": "The clean cell has 210 atoms and is 12.7 × 11.0 Å in the plane. It repeats 6 Å of monolayer MoS₂ and 13 Å of amorphous Al₂O₃, with no vacuum. The periodic stack alternates unstrained monolayer MoS₂ with amorphous Al₂O₃, whose outermost O atoms are 11 Å apart, across van der Waals gaps. The oxide's faces have 2.9 hydroxyl groups per nm². The oxide was melted and quenched alone, between flat walls, on the learned potential NEP89, and then annealed on the learned potential PET-MAD, while a restraint kept the film from polarising along the normal. This one was chosen from 8 that r²SCAN+rVV10 relaxed, by their energies, gaps, built-in fields and odd coordinations. r²SCAN+rVV10 aged it by keeping whichever of 168 local disturbances lowered it, and relaxed its atoms and its period. It is one model of many possible local structures. The disorder of so small a cell leaves a built-in field of about 0.4 V/nm in the film, in HSE06, which shifts its levels with depth.", "method": "Plane-wave PAW DFT in our DFT code, with waves that fade out about a cutoff of 510 eV and end at 561, the one k-point (¼, ¼, ¼) and 0.01 eV of Gaussian smearing. The meta-GGA r²SCAN and the screened hybrid HSE06 each relaxed all the atoms, at a fixed lattice. In this stack r²SCAN has rVV10 and HSE06 has D3(BJ), and the others have no dispersion. In the model that corrects for periodic images, the sheet has its bulk crystal's permittivities over one layer's spacing, and a further 0.6 Å of vacuum, with smoothed edges, parts it from the insulator on each side. That width was fitted to the far atoms' potentials in 58 charged states of such stacks with glasses, and in five with h-BN. The learned potential PET-MAD, which knows no charge, relaxed 48 starts of the bare defect and 42 with the passivant, and proposed their forms. Rough neutral single points, and then the relaxed states' orbitals, suggested which charges could be stable with the Fermi level between about -0.3 and 2.4 eV on HSE06's scale below. No charge past ±4 was tried, nor past ±2 in a cell that differs from the clean one only by an O atom or an added H. r²SCAN relaxed the likeliest forms, and any that were built by rule, with the charge +4, +3, +2, +1, 0, −1, −2, −3 or −4 when bare and +1, 0, −1, −2 or −3 with the passivant. In each charge that the bare defect or the passivated one held, it also relaxed any new form among the lowest two that another learned potential found from those forms and 32 or more distortions. For the bare and the passivated defect that search had two rounds, whose starts and forms are counted together, repeats included. The second had more and other distortions, and handed up to twice as many forms to r²SCAN. At the last, a form in which the passivant had left the vacancy also counted if its charge lay at either of them. Where the passivant lay over 1.2 Å above or below the vacancy, and the fitted dipole put the charge towards that, the model of the images was centred where that dipole was least, of five points from one to the other. At the last, the search also started from lower forms that another search, or a reaction's path, had reached with the same atoms. At the last, one or more charges were also relaxed from the next charge's atoms. HSE06 relaxed the lowest of them, and further starts. Each charge's lowest state was then solved again with a free spin and a search for lower electronic states. A charge counts only if it stays at the defect, and its periodic images are removed by this study's own solution of Komsa and Pasquarello's model for layered dielectrics. The single points are only of the charges that HSE06 holds. So small a cell can't show a shallow level. A layer's band edges are calculated apart, in the same functional on a k-mesh, and lined up by the potential at its inner atoms. They are the bulk material's, and lack a thin layer's confinement, though a monolayer's are those of the lone sheet. A crystal's have r²SCAN's shift from spin–orbit coupling, which nothing else has, and a glass's lie in the tails of its bands. No energy has vibrations or temperature.", "known_errors": "Against 10 measured activation energies of H₂'s reaction with dangling bonds and of the H's loss, with zero-point terms, HSE06 was 0.35 eV off on average (16% of their size). That missed our marks, but beat predicting no change between like cases. The others' mean misses were: HISS 0.36 eV (17%), r²SCAN 0.39 eV (18%). At the Si and Ge of a channel, its barriers counted from H₂ in the gas were on average 0.33 eV too low (21%), and its energies to free an H atom 0.48 eV too high (18%). Some of the measured barriers count from H₂ dissolved in the oxide, which could move that first error by 0.1 eV (6%) either way. Those are all in Si, SiGe, SiC or SiO₂, and no other material's, passivant's or step's energy was checked. r²SCAN's anharmonic X–H stretches were on average 2.6% from 12 measured ones, some of them on free surfaces. That failed our check, as it did no better between like cases than predicting no change. Against 10 measured levels of dangling bonds at Si and SiC under SiO₂, HSE06 was 0.58 eV off on average (28% of the gap). That failed our check, as it did no better between like cases than predicting no change. On Si its +1/0 levels were on average 0.31 eV too low (28%), and its 0/−1 levels 0.13 eV too high (12%). On SiC those of a C adatom over a second-layer C, which may not be the measured centre, were 2.01 eV too high (62%). Against 46 measured levels of main-group defects in bulk crystals, placed in the middle of such stacks' channels, HSE06 gave a value for 43, and was 0.13 eV off on average (7% of the gap). That missed our marks, but beat predicting no change between like cases. Against 24 measured levels of transition metals placed likewise, HSE06 was 0.18 eV off on average (13% of the gap). That passed our check. Against 9 measured levels in insulators, which are less surely assigned, HSE06 gave a value for 7, and was 0.54 eV off on average (8% of the insulator's calculated gap), mostly too low. That missed our marks, but beat predicting no change between like cases. Against 36 measured valence offsets at insulators, HSE06 was 0.73 eV off on average (36% of their size), mostly too low. That missed our marks, but beat predicting no change between like cases. HSE06's isotropic hyperfine couplings were a median of 22% from 9 measured ones. That missed our marks, but beat predicting no change between like cases. This stack's HSE06 barrier for holes from MoS₂ into amorphous Al₂O₃, as a mean over its interfaces, is 2.48 eV (75%) under one laboratory's measurement, which was probably on sapphire. A 4×4 k-mesh moved r²SCAN's formation energies of seven defects by up to 0.03 eV (about 1%) in a stack on Si that is 12 Å wide, and a Si vacancy's by 0.18 eV (about 5%) in one of 11 Å. The search for forms had one round unless the method says two, and it can miss a lower one, above all in a glass. After one round, a harder search put some charge over 0.1 eV lower in r²SCAN in 18 of 70 random defects, by 0.55 eV on average (19% of those formation energies) and up to 1.3. After two, a third round did so in 8 of 50 others, by 0.47 eV on average (23% of those formation energies) and up to 1.0. A state with fewer than two unpaired electrons had our DFT code's light search for lower electronic states, and its standard one lowered none of 180 such states. In 139 defects, VASP's r²SCAN levels on the same structures differed by 0.02 eV on average (0.8% of the first layer's HSE06 gap). In 73 cases drawn at random, a wider search from another seed found a passivated form over 0.1 eV lower in r²SCAN for 21, by up to 3.44 eV (74% of its binding energy). In 69 cases, VASP's r²SCAN binding energy on the same structures differed by 0.03 eV on average (0.5%).", "notes": ["In HSE06's charge +1 the passivant has left the vacancy's neighbours, and bonds only to O127. That charge's energies and levels are those of the open vacancy with the passivant beside it.", "In HSE06's charge 0 the passivant has left the vacancy's neighbours, and bonds only to O127. That charge's energies and levels are those of the open vacancy with the passivant beside it.", "The lone interstitial: In HSE06's charge +1 it brings the new bonds Al49–O129, Al58–O141, Al99–O135 and O163–H211.", "Bare: HSE06's charge −1 has opposed spins, and is a broken-symmetry state.", "With the passivant: In charge +1 the atoms ended in different forms in HSE06 and r²SCAN, so part of their difference is one of structure.", "With the passivant: The defect may have further levels in its own layer's wider gap, since a charge whose orbital lies in the bands of monolayer MoS₂ can't be kept on it here.", "With the passivant: In charge +1 it lies 0.4 Å into the amorphous Al₂O₃ from interface 1, monolayer MoS₂ under amorphous Al₂O₃.", "With the passivant: HSE06's charge 0 has opposed spins, and is a broken-symmetry state.", "With the passivant: In charge 0 it lies 0.4 Å into the amorphous Al₂O₃ from interface 1, monolayer MoS₂ under amorphous Al₂O₃.", "With the passivant: At a level outside the gap of monolayer MoS₂, one of the two charges would in time give its carrier to those bands. It stays at the defect here, since this thin cell's gap is wider or its own atoms hold it."], "conventions": "Edges, levels and orbitals count from each functional's own valence edge of monolayer MoS₂, where that layer comes nearest to the bare defect, though a lone interstitial inside that layer counts from the edge at its own place. A built-in field makes that edge vary with depth, which moves any energy that changes the charge. A binding energy is what it takes to remove the passivant, and a reaction energy is negative where passivation gives energy off. An energy at an edge or at mid-gap has the Fermi level there in monolayer MoS₂, and each defect in its lowest held charge. Atoms keep their numbers in the clean stack, added ones follow those, and z runs across the layers. Each near atom is at its periodic image nearest the defect, so a bond may cross the cell's edge. An IAO charge is an atom's charge in our DFT code's intrinsic atomic orbitals.", "band_edges_eV": {"HSE06": {"monolayer MoS₂": {"valence": 0.0, "conduction": 2.12}, "amorphous Al₂O₃": {"valence": -0.53, "conduction": 4.9}}, "HISS": {"monolayer MoS₂": {"valence": 0.0, "conduction": 2.14}, "amorphous Al₂O₃": {"valence": -1.05, "conduction": 5.46}}, "TASK": {"monolayer MoS₂": {"valence": 0.0, "conduction": 1.76}, "amorphous Al₂O₃": {"valence": -0.02, "conduction": 6.09}}, "r²SCAN": {"monolayer MoS₂": {"valence": 0.0, "conduction": 1.73}, "amorphous Al₂O₃": {"valence": -0.01, "conduction": 4.28}}}, "binding_energy_eV": {"against a free H atom": {"with both in charge +1": {"HSE06": 4.21, "HISS": 4.31}, "with both in charge 0": {"HSE06": 3.09, "HISS": 3.4, "r²SCAN": 2.83}, "with both in charge −1": {"HSE06": 2.85, "HISS": 2.79, "r²SCAN": 2.81}, "with both in charge −2": {"HSE06": 2.48, "HISS": 2.23, "r²SCAN": 2.56}, "at the valence edge": {"HSE06": 4.21, "HISS": 4.31, "r²SCAN": 3.92}, "at mid-gap": {"HSE06": 3.26, "HISS": 3.4, "r²SCAN": 3.05}, "at the conduction edge": {"HSE06": 2.79, "HISS": 2.62, "r²SCAN": 2.81}}, "against interstitial H, as found at one place 1.0 Å into the amorphous Al₂O₃": {"at the valence edge, where HSE06 gives that the charge +1": {"HSE06": -0.37, "r²SCAN": -0.18}, "at mid-gap, where HSE06 gives that the charge +1": {"HSE06": -0.26, "r²SCAN": -0.18}, "at the conduction edge, where HSE06 gives that the charge +1": {"HSE06": 0.33, "r²SCAN": 0.44}}}, "reaction_energy_at_mid-gap_eV": {"exchanging atoms with H₂ molecules": {"HSE06": -0.99, "HISS": -1.14, "r²SCAN": -0.72}}, "effect on the gap of monolayer MoS₂": {"bare, it has a deep level in the gap; with the passivant, it has a deep level in the gap, but in charge +1 and 0 the passivant has left the vacancy": ["HSE06", "HISS", "TASK", "r²SCAN"]}, "lowest_held_charges_as_the_Fermi_level_rises_through_that_gap": {"bare": {"HSE06": ["+1", "0", "−1", "−2"], "HISS": ["+1", "0", "−1", "−2"], "TASK": ["0", "−1"], "r²SCAN": ["0", "−1"]}, "passivated": {"HSE06": ["+1", "0", "−1"], "HISS": ["+1", "0", "−1"], "TASK": ["+1", "0", "−1"], "r²SCAN": ["+1", "0", "−1"]}}, "charge_transition_levels_eV": {"bare": {"+1/0": {"HSE06": 0.11, "HISS": 0.07}, "0/−1": {"HSE06": 1.4, "HISS": 1.14, "TASK": 1.44, "r²SCAN": 1.27}, "−1/−2": {"HSE06": 2.06, "HISS": 1.97, "TASK": 2.06, "r²SCAN": 1.83}}, "passivated": {"+1/0": {"HSE06": 1.23, "HISS": 0.99, "TASK": 1.33, "r²SCAN": 1.09}, "0/−1": {"HSE06": 1.63, "HISS": 1.75, "TASK": 1.44, "r²SCAN": 1.29}, "−1/−2": {"HSE06": 2.43, "HISS": 2.54, "TASK": 2.33, "r²SCAN": 2.08}}}, "agreement_of_the_functionals": {"spread_of_the_binding_energy_at_mid-gap": "0.35 eV, or 11% of HSE06's binding energy", "all_give_the_reaction_with_the_elements_one_sign": true}, "bare_at_mid-gap_in_HSE06": [{"charge": "0", "net_spin_moment_mu_B": 0, "atoms": [{"atom": "Mo38", "bonds_angstrom": {"S25": 2.354, "S27": 2.37, "S28": 2.371, "S40": 2.373, "S39": 2.382}, "iao_charge": 0.37, "iao_charge_in_the_clean_stack": 0.41}, {"atom": "Mo35", "bonds_angstrom": {"S25": 2.355, "S22": 2.374, "S37": 2.375, "S21": 2.383, "S36": 2.384}, "iao_charge": 0.38, "iao_charge_in_the_clean_stack": 0.41}, {"atom": "Mo23", "bonds_angstrom": {"S25": 2.356, "S11": 2.364, "S14": 2.381, "S13": 2.381, "S10": 2.383}, "iao_charge": 0.38, "iao_charge_in_the_clean_stack": 0.41}], "distances_across_the_defect_angstrom": {"Mo38–Mo35": 3.07, "Mo38–Mo23": 3.07, "Mo35–Mo23": 3.08}, "largest_move_of_a_host_atom_angstrom": {"within 5 Å": 0.14, "beyond": 0.1}, "localised_orbitals": [{"eV": -0.17, "spin": "both", "filling": 1.0, "share_on_the_near_atoms": 0.47, "largest_shares": {"Mo23": 0.1, "Mo35": 0.1, "Mo38": 0.1, "Mo41": 0.04}}, {"eV": 1.76, "spin": "both", "filling": 0.0, "share_on_the_near_atoms": 0.74, "largest_shares": {"Mo35": 0.23, "Mo38": 0.2, "Mo23": 0.14}}, {"eV": 1.79, "spin": "both", "filling": 0.0, "share_on_the_near_atoms": 0.76, "largest_shares": {"Mo23": 0.24, "Mo38": 0.18, "Mo35": 0.16}}], "included_correction_for_periodic_images_eV": 0.0}], "passivated_in_HSE06": [{"charge": "+1", "net_spin_moment_mu_B": 0, "atoms": [{"atom": "H211", "bonds_angstrom": {"O127": 0.966}, "iao_charge": 0.39}, {"atom": "Al52", "bonds_angstrom": {"O159": 1.778, "O193": 1.805, "O167": 1.811, "O163": 1.85}, "bond_angles_degrees": [96.3, 104.3, 109.1, 109.7, 113.0, 124.5], "iao_charge": 1.35, "iao_charge_in_the_clean_stack": 1.33}, {"atom": "O127", "bonds_angstrom": {"H211": 0.966, "Al63": 1.857, "Al88": 1.859}, "bond_angles_degrees": [108.8, 110.2, 122.1], "iao_charge": -0.77, "iao_charge_in_the_clean_stack": -0.92}], "new_bonds_angstrom": {"O127–H211": 0.97}, "broken_bonds_angstrom": {"Al52–O127": 2.72}, "largest_move_of_a_host_atom_angstrom": {"within 5 Å": 0.44, "beyond": 0.16}, "included_correction_for_periodic_images_eV": 0.11, "near_atoms_angstrom": {"H211": [-0.06, -0.02, 0.0], "O127": [0.02, 0.04, 0.96], "Al88": [0.31, -1.65, 1.68], "Al63": [-1.29, 1.18, 1.61], "H206": [1.7, 1.73, -0.02], "S13": [0.1, -1.52, -2.03], "S15": [-1.55, 1.2, -1.99], "O193": [1.84, 1.98, 0.91], "O134": [-1.5, -2.17, 1.09], "S27": [1.65, 1.15, -2.05], "O152": [-2.71, 0.41, 1.08], "O167": [2.25, -1.1, 1.68], "O168": [-0.76, 2.86, 1.21], "Al52": [2.46, 0.68, 1.99], "Al90": [-2.94, -1.21, 1.58], "Mo26": [0.04, 0.29, -3.56], "O140": [-0.18, -1.37, 3.34], "O159": [1.8, 0.91, 3.62], "O163": [4.25, 1.13, 1.85]}}, {"charge": "0", "net_spin_moment_mu_B": 1, "atoms": [{"atom": "H211", "bonds_angstrom": {"O127": 0.968}, "iao_charge": 0.39}, {"atom": "Mo35", "bonds_angstrom": {"S22": 2.355, "S25": 2.363, "S21": 2.38, "S37": 2.391, "S36": 2.4}, "iao_charge": 0.37, "iao_charge_in_the_clean_stack": 0.41}, {"atom": "Mo38", "bonds_angstrom": {"S28": 2.351, "S25": 2.361, "S27": 2.37, "S40": 2.388, "S39": 2.393}, "iao_charge": 0.35, "iao_charge_in_the_clean_stack": 0.41}, {"atom": "Mo23", "bonds_angstrom": {"S25": 2.359, "S11": 2.371, "S10": 2.386, "S13": 2.386, "S14": 2.389}, "iao_charge": 0.36, "iao_charge_in_the_clean_stack": 0.41}, {"atom": "Al52", "bonds_angstrom": {"O159": 1.782, "O193": 1.8, "O167": 1.81, "O163": 1.853}, "bond_angles_degrees": [96.5, 104.1, 108.8, 109.2, 112.3, 126.0], "iao_charge": 1.35, "iao_charge_in_the_clean_stack": 1.33}, {"atom": "O127", "bonds_angstrom": {"H211": 0.968, "Al63": 1.85, "Al88": 1.855}, "bond_angles_degrees": [110.4, 110.5, 122.2], "iao_charge": -0.77, "iao_charge_in_the_clean_stack": -0.92}], "new_bonds_angstrom": {"O127–H211": 0.97}, "broken_bonds_angstrom": {"Al52–O127": 2.69}, "largest_move_of_a_host_atom_angstrom": {"within 5 Å": 0.43, "beyond": 0.29}, "hirshfeld_spins": {"Mo35": 0.63, "Mo38": 0.63, "Mo23": -0.31}, "hyperfine_couplings_MHz": [{"atom": "Mo38", "isotope": "Mo-95", "isotropic": 42.0, "principal_values": [15.5, 32.7, 77.9]}, {"atom": "Mo35", "isotope": "Mo-95", "isotropic": 40.1, "principal_values": [14.2, 30.2, 75.9]}, {"atom": "Mo23", "isotope": "Mo-95", "isotropic": 15.3, "principal_values": [0.7, 8.2, 37.0]}, {"atom": "Mo45", "isotope": "Mo-95", "isotropic": -7.4, "principal_values": [-15.2, -6.4, -0.5]}], "localised_orbitals": [{"eV": 0.22, "spin": "up", "filling": 1.0, "share_on_the_near_atoms": 0.54, "largest_shares": {"Mo35": 0.16, "Mo38": 0.16, "Mo23": 0.09, "S25": 0.08}}, {"eV": 0.31, "spin": "down", "filling": 1.0, "share_on_the_near_atoms": 0.4, "largest_shares": {"Mo35": 0.11, "Mo38": 0.1, "Mo23": 0.08, "S25": 0.07}}, {"eV": 0.52, "spin": "down", "filling": 1.0, "share_on_the_near_atoms": 0.55, "largest_shares": {"Mo23": 0.23, "Mo38": 0.09, "Mo35": 0.08, "Mo9": 0.05}}, {"eV": 1.05, "spin": "up", "filling": 1.0, "share_on_the_near_atoms": 0.7, "largest_shares": {"Mo35": 0.29, "Mo38": 0.26, "Mo23": 0.05}}, {"eV": 2.36, "spin": "down", "filling": 0.0, "share_on_the_near_atoms": 0.64, "largest_shares": {"Mo23": 0.24, "Mo38": 0.17, "Mo35": 0.14}}, {"eV": 2.37, "spin": "up", "filling": 0.0, "share_on_the_near_atoms": 0.67, "largest_shares": {"Mo23": 0.34, "Mo38": 0.12, "Mo35": 0.1}}, {"eV": 2.56, "spin": "down", "filling": 0.0, "share_on_the_near_atoms": 0.55, "largest_shares": {"Mo35": 0.16, "Mo38": 0.15, "Mo23": 0.11, "Mo26": 0.06}}], "included_correction_for_periodic_images_eV": -0.16}, {"charge": "−1", "net_spin_moment_mu_B": 2, "atoms": [{"atom": "H211", "bonds_angstrom": {"Mo23": 2.03, "Mo35": 2.031, "Mo38": 2.038}, "bond_angles_degrees": [100.5, 100.7, 101.4], "iao_charge": -0.2}, {"atom": "Mo38", "bonds_angstrom": {"H211": 2.038, "S28": 2.374, "S40": 2.376, "S27": 2.383, "S25": 2.388, "S39": 2.393}, "iao_charge": 0.4, "iao_charge_in_the_clean_stack": 0.41}, {"atom": "Mo35", "bonds_angstrom": {"H211": 2.031, "S22": 2.377, "S37": 2.379, "S25": 2.391, "S21": 2.395, "S36": 2.399}, "iao_charge": 0.4, "iao_charge_in_the_clean_stack": 0.41}, {"atom": "Mo23", "bonds_angstrom": {"H211": 2.03, "S11": 2.371, "S14": 2.382, "S25": 2.391, "S13": 2.394, "S10": 2.397}, "iao_charge": 0.4, "iao_charge_in_the_clean_stack": 0.41}], "new_bonds_angstrom": {"Mo23–H211": 2.03, "Mo35–H211": 2.03, "Mo38–H211": 2.04}, "largest_move_of_a_host_atom_angstrom": {"within 5 Å": 0.15, "beyond": 0.32}, "hirshfeld_spins": {"Mo38": 0.66, "Mo35": 0.64, "Mo23": 0.64}, "hyperfine_couplings_MHz": [{"atom": "H211", "isotope": "H-1", "isotropic": -58.4, "principal_values": [-70.0, -52.8, -52.5]}, {"atom": "Mo38", "isotope": "Mo-95", "isotropic": 28.4, "principal_values": [17.3, 19.9, 47.9]}, {"atom": "Mo35", "isotope": "Mo-95", "isotropic": 27.2, "principal_values": [16.3, 18.9, 46.3]}, {"atom": "Mo23", "isotope": "Mo-95", "isotropic": 26.0, "principal_values": [15.1, 18.0, 44.9]}], "localised_orbitals": [{"eV": 1.1, "spin": "up", "filling": 1.0, "share_on_the_near_atoms": 0.8, "largest_shares": {"Mo38": 0.28, "Mo23": 0.15, "Mo35": 0.09, "H211": 0.08}}, {"eV": 1.15, "spin": "up", "filling": 1.0, "share_on_the_near_atoms": 0.83, "largest_shares": {"Mo35": 0.26, "Mo23": 0.19, "H211": 0.08, "Mo38": 0.07}}], "included_correction_for_periodic_images_eV": 0.05}, {"charge": "−2", "net_spin_moment_mu_B": 1, "atoms": [{"atom": "H211", "bonds_angstrom": {"Mo23": 1.887, "Mo38": 2.104, "Mo35": 2.146}, "bond_angles_degrees": [91.7, 103.3, 106.7], "iao_charge": -0.18}, {"atom": "Mo35", "bonds_angstrom": {"H211": 2.146, "S37": 2.378, "S25": 2.384, "S22": 2.394, "S21": 2.397, "S36": 2.4}, "iao_charge": 0.4, "iao_charge_in_the_clean_stack": 0.41}, {"atom": "Mo38", "bonds_angstrom": {"H211": 2.104, "S40": 2.348, "S39": 2.381, "S25": 2.384, "S27": 2.403, "S28": 2.408}, "iao_charge": 0.33, "iao_charge_in_the_clean_stack": 0.41}], "new_bonds_angstrom": {"Mo23–H211": 1.89, "Mo35–H211": 2.15, "Mo38–H211": 2.1, "Al58–O141": 2.08, "Al99–O135": 2.09}, "largest_move_of_a_host_atom_angstrom": {"within 5 Å": 0.26, "beyond": 0.51}, "hirshfeld_spins": {"Mo35": 0.67, "Mo38": 0.29, "Mo45": -0.14, "Mo23": 0.12}, "hyperfine_couplings_MHz": [{"atom": "Mo35", "isotope": "Mo-95", "isotropic": 58.8, "principal_values": [33.2, 43.4, 99.8]}, {"atom": "Mo38", "isotope": "Mo-95", "isotropic": 32.6, "principal_values": [16.4, 25.5, 55.9]}, {"atom": "H211", "isotope": "H-1", "isotropic": -41.2, "principal_values": [-52.7, -45.9, -25.2]}, {"atom": "Mo45", "isotope": "Mo-95", "isotropic": -13.1, "principal_values": [-22.5, -14.3, -2.5]}], "localised_orbitals": [{"eV": 1.86, "spin": "up", "filling": 1.0, "share_on_the_near_atoms": 0.81, "largest_shares": {"Mo35": 0.33, "Mo23": 0.16, "H211": 0.08}}, {"eV": 2.01, "spin": "up", "filling": 1.0, "share_on_the_near_atoms": 0.82, "largest_shares": {"Mo38": 0.34, "Mo23": 0.12, "H211": 0.08, "Mo35": 0.08}}, {"eV": 2.29, "spin": "down", "filling": 1.0, "share_on_the_near_atoms": 0.83, "largest_shares": {"Mo38": 0.23, "Mo23": 0.2, "H211": 0.09, "Mo35": 0.07}}], "included_correction_for_periodic_images_eV": 0.19}], "hydrogen's_vibrations_in_r²SCAN": {"charge": "+1", "stretches_with_only_that_bond's_atoms_moving_per_cm": [{"bond": "O127–H211", "length_angstrom": 0.969, "with_H": {"harmonic": 3668, "anharmonic_fundamental": 3466}, "with_D": {"harmonic": 2670, "anharmonic_fundamental": 2563}}], "harmonic_modes_of_its_H_with_all_other_atoms_held_per_cm": [493, 962, 3565], "their_zero_point_energy_eV": {"H": 0.311, "D": 0.22}}, "higher_forms_with_the_passivant": {"charge +1": {"HSE06": [{"eV_higher": 0.06, "net_spin_moment_mu_B": 0, "new_bonds_angstrom": {"O127–H211": 0.96}, "broken_bonds_angstrom": {"Al52–O127": 2.58}}, {"eV_higher": 0.55, "net_spin_moment_mu_B": 0, "new_bonds_angstrom": {"Al99–O135": 2.05, "O167–H211": 0.96}, "broken_bonds_angstrom": {"Al88–O167": 2.75}}, {"eV_higher": 0.72, "net_spin_moment_mu_B": 0, "new_bonds_angstrom": {"Mo23–H211": 2.05, "Mo35–H211": 2.05, "Mo38–H211": 2.03}}], "r²SCAN": [{"eV_higher": 0.58, "net_spin_moment_mu_B": 0, "new_bonds_angstrom": {"Mo23–H211": 2.05, "Mo35–H211": 2.04, "Mo38–H211": 2.03}}]}, "charge 0": {"HSE06": [{"eV_higher": 0.03, "net_spin_moment_mu_B": 1, "new_bonds_angstrom": {"Al58–O141": 2.12, "O127–H211": 0.97}, "broken_bonds_angstrom": {"Al52–O127": 2.7}}, {"eV_higher": 0.26, "net_spin_moment_mu_B": 1, "new_bonds_angstrom": {"Mo23–H211": 1.92, "Mo35–H211": 1.92}}], "r²SCAN": [{"eV_higher": 0.13, "net_spin_moment_mu_B": 1, "new_bonds_angstrom": {"Mo23–H211": 2.01, "Mo35–H211": 2.02, "Mo38–H211": 2.08}}, {"eV_higher": 0.56, "net_spin_moment_mu_B": 1, "new_bonds_angstrom": {"Al49–O129": 2.15, "Al58–O141": 2.09, "Al99–O135": 2.06, "O167–H211": 0.97}, "broken_bonds_angstrom": {"Al88–O167": 2.75}}]}, "charge −1": {"HSE06": [{"eV_higher": 0.28, "net_spin_moment_mu_B": 0, "new_bonds_angstrom": {"Mo23–H211": 1.84, "Mo35–H211": 2.18, "Mo38–H211": 2.16, "Al58–O141": 2.13, "Al99–O135": 2.1}}, {"eV_higher": 0.62, "net_spin_moment_mu_B": 0, "new_bonds_angstrom": {"Al58–O141": 2.08, "O127–H211": 0.97}, "broken_bonds_angstrom": {"Al52–O127": 2.67}}], "r²SCAN": [{"eV_higher": 0.15, "net_spin_moment_mu_B": 0, "new_bonds_angstrom": {"Mo23–H211": 1.84, "Mo35–H211": 2.18, "Mo38–H211": 2.14, "Al58–O141": 2.12, "Al99–O135": 2.14}}, {"eV_higher": 0.18, "net_spin_moment_mu_B": 0, "new_bonds_angstrom": {"Mo23–H211": 1.84, "Mo35–H211": 2.18, "Mo38–H211": 2.14}}, {"eV_higher": 0.41, "net_spin_moment_mu_B": 2, "new_bonds_angstrom": {"Al58–O141": 2.07, "O127–H211": 0.97}, "broken_bonds_angstrom": {"Al52–O127": 2.66}}, {"eV_higher": 0.59, "net_spin_moment_mu_B": 0, "new_bonds_angstrom": {"Al58–O141": 2.07, "O127–H211": 0.97}, "broken_bonds_angstrom": {"Al52–O127": 2.66}}, {"eV_higher": 0.9, "net_spin_moment_mu_B": 2, "new_bonds_angstrom": {"Al49–O129": 2.14, "Al58–O141": 2.06, "Al99–O135": 2.05, "O167–H211": 0.97}, "broken_bonds_angstrom": {"Al88–O167": 2.75}}]}}, "run_times": ["r²SCAN relaxation in our DFT code, 95 runs (209 to 211 atoms): 71 to 1,538 s each on 16 vCPUs (AMD EPYC, AMD EPYC 9755, Intel Xeon, Intel Xeon 6975P-C).", "search of the defect's forms with the learned potential PET-MAD, 6 runs (209 to 211 atoms): 129 to 446 s each on 16 vCPUs (AMD EPYC, Intel Xeon).", "r²SCAN single point with a search for lower states in our DFT code, 14 runs (209 to 211 atoms): 176 to 1,558 s each on 16 vCPUs (AMD EPYC, AMD EPYC 9755, Intel Xeon, Intel Xeon 6975P-C).", "r²SCAN rough single points on the proposed forms in our DFT code, 10 runs (209 to 211 atoms): 70 to 154 s each on 16 vCPUs (AMD EPYC, Intel Xeon, Intel Xeon 6975P-C).", "relaxations with a learned potential, and not DFT, 21 runs (209 to 211 atoms): 5 to 16 s each on one shared H100.", "HSE06 relaxation in our DFT code, 19 runs (209 to 211 atoms): 375 to 2,511 s each on 16 vCPUs (AMD EPYC, AMD EPYC 9755, Intel Xeon, Intel Xeon 6975P-C).", "HSE06 single point with a search for lower states in our DFT code (210 atoms): 40 s on one H200.", "HSE06 single point with a search for lower states in our DFT code, 10 runs (209 to 211 atoms): 1,100 to 5,719 s each on 16 vCPUs (AMD EPYC, Intel Xeon).", "r²SCAN relaxation in our DFT code, 10 runs (210 atoms): 9 to 48 s each on one H100.", "HSE06 relaxation in our DFT code, 6 runs (210 atoms): 21 to 90 s each on one H100.", "r²SCAN single point with a search for lower states in our DFT code, 2 runs (210 atoms): 16 to 22 s each on one H100.", "HSE06 single point with a search for lower states in our DFT code, 3 runs (210 atoms): 39 to 67 s each on one H100.", "HISS single point with a search for lower states in our DFT code, 6 runs (209 to 210 atoms): 83 to 114 s each on one H100.", "HISS single point with a search for lower states in our DFT code (210 atoms): 93 s on one H200.", "TASK single point with a search for lower states in our DFT code, 6 runs (209 to 210 atoms): 18 to 31 s each on one H100.", "TASK single point with a search for lower states in our DFT code, 3 runs (210 atoms): 315 to 1,134 s each on 16 vCPUs (AMD EPYC, Intel Xeon).", "HISS single point with a search for lower states in our DFT code, 2 runs (210 atoms): 4,053 to 4,393 s each on 16 vCPUs (Intel Xeon 6975P-C).", "r²SCAN displacements of hydrogen in our DFT code (210 atoms): 755 s on 16 vCPUs (AMD EPYC 9755)."]}